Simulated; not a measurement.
{"formula": "YAgOS", "space_group": "Pcca", "property": "relaxed structure and formation energy", "method": {"name": "r²SCAN", "program": "dft", "known_error": "On compounds other than oxides and halides in our tests, it missed measured formation enthalpies by 0.06 eV per atom and volumes by 1.6% on average. Its competing phases and elements may have used any of our builds. Put on one zero, their energies agreed within 0.13 meV per atom in nine of ten, but about one magnetic run in fifty ended in another state."}, "notes": ["A learned potential took the relaxation's first steps, and DFT finished it. No distortion of lower symmetry was looked for, except any that an order of spins or orbitals brings, so the crystal may be unstable against one.", "The hull is built from a list of measured and predicted phases of these elements, in the same method. Most of those were relaxed by a learned potential and then loosely by DFT, which in a few left the potential's cell as it was.", "In our tests the cohesive energies of 22 transition metals missed by 0.4 eV per atom on average, and a compound carries its elements' errors in proportion.", "Our list of phases has no other structure of this formula, so none was compared.", "r²SCAN puts Cu's and Ag's filled d levels too high, so such a compound's gap is typically 0.6 to 1.1 eV too narrow, and can close."], "structure": {"cell": {"a": 5.407, "b": 9.302, "c": 5.518}, "sites": [["Ag", "4d", 0.25, 0, 0.1329], ["Y", "4c", 0, 0.3796, 0.25], ["O", "4e", 0.25, 0.5, 0.001], ["S", "4c", 0, 0.787, 0.25]], "relaxed_in": "r²SCAN", "before_relaxation": {"source": "a calculated one from the Open Quantum Materials Database", "space_group": "Pcca", "cell": {"a": 5.434, "b": 9.254, "c": 5.55}, "sites": [["Ag", "4d", 0.25, 0, 0.1237], ["Y", "4c", 0, 0.378, 0.25], ["O", "4e", 0.25, 0.5, 0.0006], ["S", "4c", 0, 0.7868, 0.25]]}}, "values": {"formation_energy_eV_per_atom": -2.193, "energy_above_hull_meV_per_atom": 52, "cohesive_energy_eV_per_atom": 5.39, "band_gap_eV": 2.62, "gap_is_direct": false, "least_direct_gap_eV": 2.67, "density_g_per_cm3": 5.86, "volume_Å3_per_atom": 17.35, "magnetic_order": "none", "dimensions_of_bonding": 3, "is_polar": false, "nearest_neighbours_Å": {"Y–O": 2.23, "Ag–S": 2.48}, "neighbours": {"Ag": "4 S (2 at 2.48 and 2 at 3.20 Å) and 6 Ag (2 at 2.76, 2 at 3.00 and 2 at 3.08 Å)", "Y": "4 O (2 at 2.23 and 2 at 2.24 Å) and 4 S (2 at 3.12 and 2 at 3.16 Å) [1 more S at 3.79 Å]", "O": "4 Y (2 at 2.23 and 2 at 2.24 Å)", "S": "4 Ag (2 at 2.48 and 2 at 3.20 Å, the nearest two 74° apart) and 4 Y (2 at 3.12 and 2 at 3.16 Å)"}, "shortest_distances_of_other_pairs_Å": {"Y–Y": 3.51, "Ag–Y": 3.84}, "lowest_mixture_of_other_formulas": [{"formula": "Y2O2S", "space_group": "P-3m1", "share_of_atoms": 0.625, "formation_energy_eV_per_atom": -3.516, "structure_is_from": "the Materials Project"}, {"formula": "Ag2S", "space_group": "Cmcm", "share_of_atoms": 0.375, "formation_energy_eV_per_atom": -0.125, "structure_is_from": "the Materials Project"}], "energy_above_that_mixture_meV_per_atom": 52}, "notes_on_the_results": {"notes": ["Through its 4 S, Ag shares edges with 4 Ag and 4 Y, and corners with 4 Ag (Ag–S–Ag 74 to 103°) and 8 Y. Through its 4 O and 4 S, Y shares faces with 4 Y, edges with 4 Ag and 4 Y, and corners with 8 Ag and 4 Y.", "The formation energy is relative to fcc Ag, hcp Y (ferromagnetic in r²SCAN, unlike the real metal; the moments lower that metal by about 40 meV per Y atom), O₂ molecules and orthorhombic S₈.", "No moments survive from a start with parallel spins.", "The band gap is indirect, from the zone-boundary point k = (0, 0.5, 0) to Γ. The least direct gap lies at Γ. Here k is in the reciprocal axes of the conventional cell."]}, "run_times": {"relaxation_and_ground_state": ["The learned potential PET-MAD, first guess at the structure, which DFT may not use (16 atoms): 10 s on 4 vCPUs (Intel Xeon).", "r²SCAN single point, 2 runs (16 atoms): 16 s (36 k-points, spin-polarised) and 20 s (150 k-points) on 4 vCPUs (AMD EPYC).", "r²SCAN relaxation (16 atoms, 36 k-points, 6 steps): 20 s on 4 vCPUs (AMD EPYC).", "r²SCAN single point with band energies (16 atoms, 36 k-points, bands at 71 k-points): 13 s on 16 vCPUs (AMD EPYC).", "r²SCAN single point with band energies (16 atoms, 36 k-points, bands at 16 k-points): 13 s on 4 vCPUs (AMD EPYC).", "Together these used 8.7 vCPU-minutes."]}}